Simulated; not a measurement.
{"formula": "PtTe", "space_group": "R-3m", "property": "sound and Debye temperature", "units": {"longitudinal speed of sound": "km/s", "transverse speed of sound": "km/s", "Debye temperature": "K"}, "notes": ["The starting structure is a measured one from the Crystallography Open Database, with 4 atoms in the primitive cell.", "A method without structure_from relaxed the crystal itself. Its time sums all of its runs on this crystal, with any search of magnetic orders. A method with structure_from starts from that ground state, whose runs its time leaves out, and so does one with relaxed_again_from, which then relaxes the crystal by its own method. Runs on elements and free atoms, which many crystals share, are mostly left out too. Machines differ, so like runs' times can differ severalfold. K-points are counted before symmetry."], "notes_on_several_methods": [{"methods": ["B3LYP, from the polycrystal's moduli", "PBE0, from the polycrystal's moduli", "r²SCAN0, from the polycrystal's moduli", "r²SCANh, from the polycrystal's moduli"], "note": "With unscreened exchange a metal's shear constants may be further off."}, {"methods": ["B3LYP, from the polycrystal's moduli", "HSE06+D3, from the polycrystal's moduli", "HSEsol, from the polycrystal's moduli", "PBE0, from the polycrystal's moduli", "r²SCAN0, from the polycrystal's moduli", "r²SCANh, from the polycrystal's moduli"], "note": "Those differ slightly, which adds to the error of any difference between the runs, and can by itself fail a check."}], "calculated": {"the local density approximation": [{"method": "LDA, from the elastic constants", "program": "our DFT code", "structure_from": "LDA", "calculation": "Christoffel's equation for sound", "notes": ["LDA has no long-range dispersion forces, so any speed that rests on contacts between neutral layers, chains or molecules is unsure."], "values": {"longitudinal speed of sound": 3.14, "transverse speed of sound": 1.6, "Debye temperature": 186}, "vCPU_hours": 1.7, "longest_run": "Our DFT code, LDA relaxation in a fixed cell for the elastic constants (4 atoms, 19×19×19 k-mesh, 5 steps): 1.8 min on 16 vCPUs (AMD EPYC)"}], "GGAs": [{"method": "AM05, from the elastic constants", "program": "VASP 6.6.1", "structure_from": "AM05", "calculation": "Christoffel's equation for sound", "notes": ["AM05 has no long-range dispersion forces, so any speed that rests on contacts between neutral layers, chains or molecules is unsure."], "values": {"longitudinal speed of sound": 2.83, "transverse speed of sound": 1.48, "Debye temperature": 170}}, {"method": "BLYP, from the elastic constants", "program": "our DFT code", "structure_from": "BLYP", "calculation": "Christoffel's equation for sound", "notes": ["BLYP has no long-range dispersion forces, so any speed that rests on contacts between neutral layers, chains or molecules is unsure."], "values": {"longitudinal speed of sound": 2.13, "transverse speed of sound": 1.15, "Debye temperature": 112}, "vCPU_hours": 1.5, "longest_run": "Our DFT code, BLYP relaxation in a fixed cell for the elastic constants (4 atoms, 18×18×18 k-mesh, 6 steps): 1.7 min on 16 vCPUs (AMD EPYC)"}, {"method": "PBE, from the elastic constants", "program": "our DFT code", "structure_from": "PBE", "calculation": "Christoffel's equation for sound", "notes": ["PBE has no long-range dispersion forces, so any speed that rests on contacts between neutral layers, chains or molecules is unsure."], "values": {"longitudinal speed of sound": 2.69, "transverse speed of sound": 1.41, "Debye temperature": 158}, "vCPU_hours": 1.9, "longest_run": "Our DFT code, PBE relaxation in a fixed cell for the elastic constants (4 atoms, 18×18×18 k-mesh, 5 steps): 2.5 min on 16 vCPUs (Intel Xeon)"}, {"method": "PBEsol, from the elastic constants", "program": "our DFT code", "structure_from": "PBEsol", "calculation": "Christoffel's equation for sound", "notes": ["PBEsol has no long-range dispersion forces, so any speed that rests on contacts between neutral layers, chains or molecules is unsure."], "values": {"longitudinal speed of sound": 3.03, "transverse speed of sound": 1.55, "Debye temperature": 179}, "vCPU_hours": 1.9, "longest_run": "Our DFT code, PBEsol relaxation in a fixed cell for the elastic constants (4 atoms, 19×19×19 k-mesh, 5 steps): 2.3 min on 16 vCPUs (Intel Xeon)"}, {"method": "revPBE, from the elastic constants", "program": "our DFT code", "structure_from": "revPBE", "calculation": "Christoffel's equation for sound", "notes": ["revPBE has no long-range dispersion forces, so any speed that rests on contacts between neutral layers, chains or molecules is unsure."], "values": {"longitudinal speed of sound": 2.41, "transverse speed of sound": 1.3, "Debye temperature": 141}, "vCPU_hours": 1.5, "longest_run": "Our DFT code, revPBE relaxation in a fixed cell for the elastic constants (4 atoms, 18×18×18 k-mesh, 5 steps): 90 s on 16 vCPUs (AMD EPYC)"}, {"method": "RPBE, from the elastic constants", "program": "our DFT code", "structure_from": "RPBE", "calculation": "Christoffel's equation for sound", "notes": ["RPBE has no long-range dispersion forces, so any speed that rests on contacts between neutral layers, chains or molecules is unsure."], "values": {"longitudinal speed of sound": 2.23, "transverse speed of sound": 1.22, "Debye temperature": 128}, "vCPU_hours": 1.3, "longest_run": "Our DFT code, RPBE relaxation in a fixed cell for the elastic constants (4 atoms, 18×18×18 k-mesh, 5 steps): 80 s on 16 vCPUs (AMD EPYC)"}], "GGAs with dispersion forces": [{"method": "BEEF-vdW, from the elastic constants", "program": "VASP 6.6.1", "structure_from": "BEEF-vdW", "calculation": "Christoffel's equation for sound", "values": {"longitudinal speed of sound": 2.67, "transverse speed of sound": 1.38, "Debye temperature": 153}}, {"method": "optB86b-vdW, from the elastic constants", "program": "VASP 6.6.1", "structure_from": "optB86b-vdW", "calculation": "Christoffel's equation for sound", "values": {"longitudinal speed of sound": 3.0, "transverse speed of sound": 1.54, "Debye temperature": 176}}, {"method": "optB88-vdW, from the elastic constants", "program": "VASP 6.6.1", "structure_from": "optB88-vdW", "calculation": "Christoffel's equation for sound", "values": {"longitudinal speed of sound": 2.91, "transverse speed of sound": 1.51, "Debye temperature": 170}}, {"method": "PBE+D3, from the elastic constants", "program": "our DFT code", "structure_from": "PBE+D3", "calculation": "Christoffel's equation for sound", "values": {"longitudinal speed of sound": 3.17, "transverse speed of sound": 1.6, "Debye temperature": 184}, "vCPU_hours": 1.6, "longest_run": "Our DFT code, PBE+D3 relaxation in a fixed cell for the elastic constants (4 atoms, 19×19×19 k-mesh, 5 steps): 2.7 min on 16 vCPUs (Intel Xeon)"}, {"method": "rev-vdW-DF2, from the elastic constants", "program": "VASP 6.6.1", "structure_from": "rev-vdW-DF2", "calculation": "Christoffel's equation for sound", "values": {"longitudinal speed of sound": 2.98, "transverse speed of sound": 1.54, "Debye temperature": 175}}, {"method": "revPBE+D3, from the elastic constants", "program": "our DFT code", "structure_from": "revPBE+D3", "calculation": "Christoffel's equation for sound", "values": {"longitudinal speed of sound": 3.34, "transverse speed of sound": 1.66, "Debye temperature": 191}, "vCPU_hours": 1.3, "longest_run": "Our DFT code, revPBE+D3 relaxation in a fixed cell for the elastic constants (4 atoms, 19×19×19 k-mesh, 5 steps): 82 s on 16 vCPUs (AMD EPYC)"}, {"method": "rVV10, from the elastic constants", "program": "VASP 6.6.1", "structure_from": "rVV10", "calculation": "Christoffel's equation for sound", "values": {"longitudinal speed of sound": 2.93, "transverse speed of sound": 1.49, "Debye temperature": 167}}, {"method": "vdW-DF-cx, from the elastic constants", "program": "VASP 6.6.1", "structure_from": "vdW-DF-cx", "calculation": "Christoffel's equation for sound", "values": {"longitudinal speed of sound": 3.08, "transverse speed of sound": 1.57, "Debye temperature": 180}}, {"method": "vdW-DF2, from the elastic constants", "program": "VASP 6.6.1", "structure_from": "vdW-DF2", "calculation": "Christoffel's equation for sound", "values": {"longitudinal speed of sound": 2.61, "transverse speed of sound": 1.37, "Debye temperature": 146}}, {"method": "vdW-DF3-opt2, from the elastic constants", "program": "VASP 6.6.1", "structure_from": "vdW-DF3-opt2", "calculation": "Christoffel's equation for sound", "values": {"longitudinal speed of sound": 3.01, "transverse speed of sound": 1.55, "Debye temperature": 177}}], "meta-GGAs": [{"method": "LAK, from the elastic constants", "program": "VASP 6.6.1", "structure_from": "LAK", "calculation": "Christoffel's equation for sound", "notes": ["LAK has no long-range dispersion forces, so any speed that rests on contacts between neutral layers, chains or molecules is unsure."], "values": {"longitudinal speed of sound": 2.56, "transverse speed of sound": 1.34, "Debye temperature": 143}}, {"method": "MS2, from the elastic constants", "program": "VASP 6.6.1", "structure_from": "MS2", "calculation": "Christoffel's equation for sound", "notes": ["MS2 has no long-range dispersion forces, so any speed that rests on contacts between neutral layers, chains or molecules is unsure."], "values": {"longitudinal speed of sound": 2.93, "transverse speed of sound": 1.55, "Debye temperature": 178}}, {"method": "OFR2, from the elastic constants", "program": "VASP 6.6.1", "structure_from": "OFR2", "calculation": "Christoffel's equation for sound", "notes": ["OFR2 has no long-range dispersion forces, so any speed that rests on contacts between neutral layers, chains or molecules is unsure."], "values": {"longitudinal speed of sound": 2.91, "transverse speed of sound": 1.53, "Debye temperature": 174}}, {"method": "revTPSS, from the elastic constants", "program": "VASP 6.6.1", "structure_from": "revTPSS", "calculation": "Christoffel's equation for sound", "notes": ["revTPSS has no long-range dispersion forces, so any speed that rests on contacts between neutral layers, chains or molecules is unsure."], "values": {"longitudinal speed of sound": 2.88, "transverse speed of sound": 1.48, "Debye temperature": 169}}, {"method": "r²SCAN+D3, from the elastic constants", "program": "our DFT code", "structure_from": "r²SCAN+D3", "calculation": "Christoffel's equation for sound", "values": {"longitudinal speed of sound": 3.04, "transverse speed of sound": 1.58, "Debye temperature": 181}, "vCPU_hours": 3.5, "longest_run": "Our DFT code, r²SCAN+D3 relaxation in a fixed cell for the elastic constants (4 atoms, 19×19×19 k-mesh, 5 steps): 4.7 min on 16 vCPUs (Intel Xeon)"}, {"method": "r²SCAN+D4, from the elastic constants", "program": "our DFT code", "structure_from": "r²SCAN+D4", "calculation": "Christoffel's equation for sound", "values": {"longitudinal speed of sound": 2.97, "transverse speed of sound": 1.55, "Debye temperature": 176}, "vCPU_hours": 3.8, "longest_run": "Our DFT code, r²SCAN+D4 relaxation in a fixed cell for the elastic constants (4 atoms, 19×19×19 k-mesh, 4 steps): 4.7 min on 4 vCPUs (Intel Xeon Platinum 8488C)"}, {"method": "r²SCAN+rVV10, from the elastic constants", "program": "our DFT code", "structure_from": "r²SCAN+rVV10", "calculation": "Christoffel's equation for sound", "values": {"longitudinal speed of sound": 3.02, "transverse speed of sound": 1.57, "Debye temperature": 179}, "vCPU_hours": 2.2, "H100_GPU_hours": 0.027, "longest_run": "Our DFT code, r²SCAN+rVV10 relaxation in a fixed cell for the elastic constants (4 atoms, 19×19×19 k-mesh, 4 steps): 3.6 min on 4 vCPUs (Intel Xeon 6975P-C)"}, {"method": "r²SCAN, from the elastic constants", "program": "our DFT code", "structure_from": "r²SCAN", "calculation": "Christoffel's equation for sound", "notes": ["r²SCAN has no long-range dispersion forces, so any speed that rests on contacts between neutral layers, chains or molecules is unsure."], "values": {"longitudinal speed of sound": 2.79, "transverse speed of sound": 1.48, "Debye temperature": 165}, "vCPU_hours": 3.3, "longest_run": "Our DFT code, r²SCAN relaxation in a fixed cell for the elastic constants (4 atoms, 19×19×19 k-mesh, 5 steps): 4.9 min on 16 vCPUs (Intel Xeon)"}, {"method": "r²SCAN, from the elastic constants", "program": "VASP 6.6.1", "structure_from": "r²SCAN", "calculation": "Christoffel's equation for sound", "notes": ["r²SCAN has no long-range dispersion forces, so any speed that rests on contacts between neutral layers, chains or molecules is unsure."], "values": {"longitudinal speed of sound": 2.77, "transverse speed of sound": 1.47, "Debye temperature": 164}}, {"method": "SCAN, from the elastic constants", "program": "VASP 6.6.1", "structure_from": "SCAN", "calculation": "Christoffel's equation for sound", "notes": ["SCAN has no long-range dispersion forces, so any speed that rests on contacts between neutral layers, chains or molecules is unsure."], "values": {"longitudinal speed of sound": 2.85, "transverse speed of sound": 1.54, "Debye temperature": 173}}], "hybrid functionals": [{"method": "B3LYP, from the polycrystal's moduli", "program": "our DFT code", "structure_from": "B3LYP", "calculation": "small strains in a hybrid", "notes": ["Our DFT code strained the relaxed crystal in B3LYP. Its stresses are corrected for a coarse k-mesh by runs of r²SCAN."], "values": {"Debye temperature": 147}, "vCPU_hours": 13, "longest_run": "Our DFT code, B3LYP relaxation in a fixed cell for the elastic constants (4 atoms, 256 k-points, 6 steps): 9.0 min on 16 vCPUs (AMD EPYC)", "notes_on_the_results": {"notes": ["With 392 k-points on the coarse mesh in place of 256, the bulk and shear moduli are 42.1 and 18.2 GPa, and single strains' stiffnesses move by up to 18%."]}}, {"method": "HSE06+D3, from the polycrystal's moduli", "program": "our DFT code", "structure_from": "HSE06+D3", "calculation": "small strains in HSE06", "notes": ["Our DFT code strained the relaxed crystal in HSE06+D3. Its stresses are corrected for a coarse k-mesh by runs of r²SCAN+rVV10."], "values": {"Debye temperature": 205}, "vCPU_hours": 8.5, "longest_run": "Our DFT code, r²SCAN+rVV10 relaxation in a fixed cell for the elastic constants (4 atoms, 19×19×19 k-mesh, 5 steps): 3.7 min on 16 vCPUs (AMD EPYC)", "notes_on_the_results": {"notes": ["With 500 k-points on the coarse mesh in place of 256, the bulk and shear moduli are 97.1 and 35.4 GPa, and single strains' stiffnesses move by up to 6%."]}}, {"method": "HSEsol, from the polycrystal's moduli", "program": "our DFT code", "structure_from": "HSEsol", "calculation": "small strains in a hybrid", "notes": ["Our DFT code strained the relaxed crystal in HSEsol. Its stresses are corrected for a coarse k-mesh by runs of r²SCAN."], "values": {"Debye temperature": 189}, "vCPU_hours": 8.8, "longest_run": "Our DFT code, HSEsol relaxation in a fixed cell for the elastic constants (4 atoms, 256 k-points, 5 steps): 4.0 min on 16 vCPUs (AMD EPYC)", "notes_on_the_results": {"notes": ["With 400 k-points on the coarse mesh in place of 256, the bulk and shear moduli are 75.6 and 30.3 GPa, and single strains' stiffnesses move by up to 2%."]}}, {"method": "PBE0, from the polycrystal's moduli", "program": "our DFT code", "structure_from": "PBE0", "calculation": "small strains in a hybrid", "notes": ["Our DFT code strained the relaxed crystal in PBE0. Its stresses are corrected for a coarse k-mesh by runs of r²SCAN."], "values": {"Debye temperature": 183}, "vCPU_hours": 10, "longest_run": "Our DFT code, r²SCAN relaxation in a fixed cell for the elastic constants (4 atoms, 19×19×19 k-mesh, 6 steps): 7.9 min on 16 vCPUs (Intel Xeon)", "notes_on_the_results": {"notes": ["With 400 k-points on the coarse mesh in place of 256, the bulk and shear moduli are 62.4 and 27.5 GPa, and single strains' stiffnesses move by up to 7%."]}}, {"method": "r²SCAN0, from the polycrystal's moduli", "program": "our DFT code", "structure_from": "r²SCAN0", "calculation": "small strains in a hybrid", "notes": ["Our DFT code strained the relaxed crystal in r²SCAN0. Its stresses are corrected for a coarse k-mesh by runs of r²SCAN."], "values": {"Debye temperature": 183}, "vCPU_hours": 11, "longest_run": "Our DFT code, r²SCAN0 relaxation in a fixed cell for the elastic constants (4 atoms, 256 k-points, 5 steps): 8.2 min on 16 vCPUs (Intel Xeon)", "notes_on_the_results": {"notes": ["With 400 k-points on the coarse mesh in place of 256, the bulk and shear moduli are 63.8 and 28.8 GPa, and single strains' stiffnesses move by up to 12%."]}}, {"method": "r²SCANh, from the polycrystal's moduli", "program": "our DFT code", "structure_from": "r²SCANh", "calculation": "small strains in a hybrid", "notes": ["Our DFT code strained the relaxed crystal in r²SCANh. Its stresses are corrected for a coarse k-mesh by runs of r²SCAN."], "values": {"Debye temperature": 176}, "vCPU_hours": 8.6, "longest_run": "Our DFT code, r²SCANh relaxation in a fixed cell for the elastic constants (4 atoms, 256 k-points, 5 steps): 5.5 min on 16 vCPUs (Intel Xeon)", "notes_on_the_results": {"notes": ["With 400 k-points on the coarse mesh in place of 256, the bulk and shear moduli are 59.9 and 26.6 GPa, and single strains' stiffnesses move by up to 6%."]}}]}}